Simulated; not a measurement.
{"formula": "Ag2HgSiS4", "space_group": "I-42m", "property": "point defect", "of": {"defect": "Si vacancy"}, "method": {"name": "r²SCAN supercell at one k-point, searched from several starting structures in PBEsol, corrected for its size, and set against HSE06's band edges", "program": "VASP 6.6.1, with our DFT code for the band edges and the permittivity, and pydefect 0.10.1 for the correction"}, "notes": ["Charges from +4 to −4 were calculated, in a supercell of 48 atoms whose images lie 10.5 Å apart. There, at one mean-value k-point, away from Γ, VASP relaxed 59 defect structures with PBEsol, and then, with r²SCAN, the best at each charge that the defect held. A relaxation stops, often at its first step in the second functional, once it is predicted to gain under 4 meV more in the first or 8 meV in the second, and that gain is counted. One that runs out of steps may have up to 50 meV left. The size correction (after Kumagai and Oba) uses a static permittivity of 9.4 to 15.1 by axis.", "The remaining notes are on the crystal's structure and ground state.", "r²SCAN puts Cu's and Ag's filled d levels too high, so such a compound's gap is typically 0.6 to 1.1 eV too narrow, and can close."], "caution": "Some of these results are doubtful; see the notes after them.", "values": {"host_band_gap_eV": 1.53, "stable_charges": [2, 0, -1, -2], "transition_levels": [{"charges": "+2/0", "above_valence_band_eV": 0.73, "below_conduction_band_eV": 0.8}, {"charges": "0/-1", "above_valence_band_eV": 1.06, "below_conduction_band_eV": 0.47}, {"charges": "-1/-2", "above_valence_band_eV": 1.15, "below_conduction_band_eV": 0.38}], "formation_energy_with_fermi_level_at_valence_band_top_eV": {"+4": 1.5, "+3": 0.91, "+2": 0.63, "+1": 1.73, "0": 2.08, "-1": 3.14, "-2": 4.29, "-3": 6.21, "-4": 8.05}, "formation_energy_with_fermi_level_in_mid_gap_eV": 2.08, "growth_for_these_energies": {"favours_the_defect": "most", "chemical_potentials_from_elements_at_0_K_eV": {"Si": -2.33}, "in_equilibrium_with": ["elemental S", "solid HgS from the Materials Project", "solid Ag₄HgSi₂S₇ (structure by analogy)", "solid Ag₈SiS₆ from the Materials Project"]}, "opposite_growth": {"chemical_potentials_from_elements_at_0_K_eV": {"Si": -1.32}, "in_equilibrium_with": ["elemental Hg", "solid HgS from the Materials Project", "solid SiS₂ from the Materials Project"], "adds_to_formation_energy_eV": 1.01}, "unpaired_electrons": {"+2": 0, "0": 0, "-1": 1, "-2": 0}, "capture_of_a_carrier": {"charge_before": -1, "captures": "hole", "zero_phonon_line_eV": 1.06, "relaxation_energy_eV": 0.46, "mean_phonon_energy_meV": null, "huang_rhys_factor": null, "classical_barrier_to_nonradiative_capture_eV": null, "emission_peak_if_radiative_eV": 0.59, "emission_width_at_300_K_eV": 0.37}}, "structure": {"cell": {"a": 5.567, "c": 11.573}, "sites": [["Ag", "4d", 0, 0.5, 0.25], ["Hg", "2a", 0, 0, 0], ["Si", "2b", 0, 0, 0.5], ["S", "8i", 0.2155, 0.2155, 0.3873]], "relaxed_in": "r²SCAN", "starting_structure": "a calculated one, made by putting other elements into a structure from the Materials Project or the Crystallography Open Database and relaxing it with the learned potential PET-OMat"}, "ground_state": {"method": "r²SCAN", "program": "our DFT code", "energy_above_hull_meV_per_atom": 10, "magnetic_order": "none"}, "notes_on_the_results": {"notes": ["Aligned by the mean electrostatic potential, HSE06's valence-band top lies 0.49 eV below r²SCAN's, and its conduction-band bottom 0.24 eV above r²SCAN's, whose gap is 0.80 eV with the supercell's settings. These values leave out spin–orbit coupling, which hardly changes the ground state's gap. Unless it is said below, a deep level stays put while those edges move, so its depth changes by that edge's shift.", "The level (+2/0) takes more than one electron at once (negative U), and there the charge +1 lies 0.37 eV higher.", "At a charge of −2, one S atom nearby moves 2.0 Å, into the empty site, and then has 2 S at 2.07 to 2.10 Å. At a charge of −1, with one unpaired electron and 65% of the atoms' spin on two S, one S atom nearby moves 2.1 Å, into the empty site, and then has 2 S at 2.06 Å. At a charge of 0, one S atom nearby moves 2.4 Å, into the empty site, and then has 2 S at 2.00 to 2.09 Å, while one other S atom moves 1.8 Å, and 4 atoms have between them formed 3 S–S bonds of 2.00 to 2.11 Å. At a charge of +2, one S atom nearby moves 1.8 Å towards the site, and then has 2 S at 1.99 to 2.10 Å, while one other S atom moves 1.8 Å towards the site, and 4 atoms have between them formed 3 S–S bonds of 1.99 to 2.10 Å.", "At a charge of −4 it or the atoms near it can rearrange, but the best such structure that was found misses being stable by 0.71 eV where it comes nearest: its 4 nearest S (at first 2.14 Å away) move about 0.05 Å inwards.", "These energies put the crystal 2 meV per atom above its competing phases of other formulas, which is within the functional's error, so it is taken as level with them, which narrows the chemical potentials' range or fixes them.", "At a charge of −1 the defect can capture a hole from the valence-band top, which frees 1.06 eV. The atoms then rearrange, by 19.4 amu^½ Å in mass-weighted distance, and give 0.46 eV to phonons, so the emission peaks at 0.59 eV. Of that relaxation, 0.10 eV is the correction for the cell's size, mostly for the ions' polarisation beyond it. The motion and its forces are only those within the cell. An atom moves by 1.5 Å or more, so that distance is too long if a like site lies nearer. By the forces that set off that motion, the phonons' mean energy is 17 meV, and so the Huang–Rhys factor is 26. That makes the band 0.21 eV wide at half its height in the cold, and 0.37 eV at 300 K. The two states' parabolas cross 0.19 eV up, which is the classical barrier to capture without light. Any error in HSE06's gap passes into these energies. One pair of parabolas doesn't describe so long a move, so the phonons' energy, the Huang–Rhys factor and the barrier can't be trusted. In our tests in GaN, this method's emission peaks were 0.15 to 0.9 eV too low.", "At a charge of 0 at least one starting structure didn't settle, or rearranged the whole cell, and is left out. At a charge of −2 or above, the vacancy's holes can bond the anions around it in many ways. So further starting structures brought those anions together, or moved one towards the empty site. The most promising new structures, if any, were also relaxed in r²SCAN, and count where it finds them clearly lower. A still lower one isn't ruled out.", "The size correction reaches 3.2 eV, so the energy at a charge of −3 and −4 is less sure. The charge −1 is stable by only 0.04 eV, which is within this method's error, so it may not be stable at all. Only the nearest neighbours are listed, so longer bonds may be left out.", "The remaining notes are on the crystal's structure and ground state.", "The crystal lies 10 meV per atom above another structure of this formula, one built by analogy with a form of Cu₂HgSiS₄, in space group Pmn2_1."], "on_the_method": {"known_error": "This sort of defect wasn't checked systematically, but donors' levels deeper than 0.1 eV were 0.4 eV from measured ones on average, and anion vacancies' 0.6 eV; formation energies were 0.5 eV off for Schottky and Frenkel pairs, nearly all in halides, and a like calculation of neutral oxygen vacancies was 0.8 eV off."}}, "run_times": {"this_property": ["Our DFT code, HSE06 single point with band energies (8 atoms, 75 k-points, bands at 3 k-points): 37 s on 16 vCPUs (AMD EPYC).", "Our DFT code, r²SCAN single point with band energies (8 atoms, 147 k-points, bands at 4 k-points): 7 s on 4 vCPUs (AMD EPYC).", "Our DFT code, r²SCAN DFPT Γ-point phonons, permittivity and Born charges with their ground state (8 atoms, 147 k-points, 8×8×8 k-mesh for the density and further k-points of its own for the field's response): 43 s on 16 vCPUs (AMD EPYC).", "Our DFT code, r²SCAN DFPT Γ-point phonons with their ground state (8 atoms, 600 k-points): 47 s on 16 vCPUs (AMD EPYC).", "pydefect, finite-size charge corrections, 77 runs: 2 to 4 s each on 4 vCPUs, summing to 3.3 min.", "Its runs, timed or not, include those on the perfect crystal, and any on an element, but not those behind its hull of competing phases."]}}